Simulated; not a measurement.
{"formula": "LaNi3", "space_group": "R-3m", "property": "surface energy and work function", "of": {"face": "(1 0 -1 1)", "termination": "half a plane of La, with Ni at 0.35 Å beneath it as cut"}, "method": {"name": "r²SCAN on a slab", "program": "dft"}, "notes": ["The cut leaves half of one plane on each side, and a face that ends in a whole plane can have very different values.", "The slab is bare and stoichiometric. A learned potential (PET-OMat) chose its cut and starting positions, from which r²SCAN relaxed it."], "caution": "Some of these results are doubtful; see the notes after them.", "values": {"surface_energy_J_per_m2": null, "work_function_eV": null}, "structure": {"cell": {"a": 5.013, "c": 24.851}, "sites": [["La", "3a", 0, 0, 0], ["La", "6c", 0, 0, 0.1378], ["Ni", "3b", 0, 0, 0.5], ["Ni", "6c", 0, 0, 0.3324], ["Ni", "18h", 0.1674, 0.8326, 0.2533]], "relaxed_in": "r²SCAN", "starting_structure": "a measured one from the Crystallography Open Database", "slab": {"atoms": 72, "thickness_A": 12.8, "surface_cell": {"a": 8.77, "b": 10.03, "gamma": 73.4}}}, "ground_state": {"method": "r²SCAN", "program": "dft", "energy_above_hull_meV_per_atom": 7, "magnetic_order": "ferromagnetic", "kind_of_order_is_decided_in_this_method": false}, "notes_on_the_results": {"notes": ["More than 3.5 Å below the face, neighbouring atoms move 2.9 Å against each other as the slab relaxes, so it may no longer be a piece of this crystal. So its figures are unreliable, and none is given as a value.", "The cut breaks 40.3 La–Ni (2.89 to 3.22 Å), 16.6 Ni–Ni (2.45 to 2.89 Å) and 7.1 La–La (3.23 to 3.43 Å) bonds per nm², for the two new faces together.", "The remaining notes are on the crystal's structure and ground state.", "The magnetic order is undecided, since the lowest states are too close to rank with confidence. DFT often gives a metal weak moments that the real one lacks, so this one's may not be real."], "on_the_method": {"known_error": "None applies, since it gives no value."}}, "run_times": {"this_property": ["The learned potential PET-OMat, first guess at the structure, which DFT may not use (12 atoms): 10 s on 4 vCPUs (AMD EPYC).", "The learned potential PET-OMat, screening and relaxations of candidate slabs, 3 runs (at most 96 atoms): from 91 s (1 face) to 5.7 min (13 faces) on 16 vCPUs (AMD EPYC), summing to 9.3 min.", "r²SCAN relaxation in a fixed cell, 5 runs (spin-polarised, cell with vacuum): from 49 s (24 atoms, 64 k-points, 4 steps) to 29 min (72 atoms, 20 k-points, 24 steps) on 16 vCPUs (AMD EPYC), summing to 43 min.", "r²SCAN single point, 10 runs (spin-polarised): from 63 s (24 atoms, 121 k-points, cell with vacuum) to 10 min (36 atoms, 121 k-points, cell with vacuum) on 16 vCPUs (AMD EPYC), summing to 46 min.", "Together these used 26 vCPU-hours.", "These runs were for 5 cuts of its faces together."]}}